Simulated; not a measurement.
{"formula": "Li5PaSe5", "space_group": "C2/m", "property": "effective masses", "method": {"name": "r²SCAN without spin–orbit coupling or phonons, as the bare bands' conductivity masses, averaged over each edge's carriers at 300 K", "program": "The DFT code and BoltzTraP2 26.3.1"}, "notes": ["A carrier's mass is the harmonic mean over directions.", "The distance to the next band is the least at one k-point, among the states within 0.1 eV of the edge.", "Values are capped at 50 mₑ. A heavier mass is only rough, and the interpolation's noise can make it far too light.", "In reality an actinide's 5f bands are much changed by spin–orbit coupling and by correlation, which are left out, so the figures for any edge that is made of them are only a rough guide.", "Coordinates of k are in the reciprocal axes of the conventional cell.", "The remaining notes are on the crystal's structure and ground state.", "Few compounds of Pa have been made, so a missing competing phase is likelier than usual.", "The gap in r²SCAN is typically 20 to 30% too narrow, by our tests.", "With spin–orbit coupling a gap in r²SCAN is usually too narrow, so it needn't be nearer the real one than the gap without."], "caution": "Some of these results are doubtful; see the notes after them.", "structure": {"cell": {"a": 12.747, "b": 5.543, "c": 7.766, "beta": 109.97}, "sites": [["Li", "2a", 0, 0, 0], ["Li", "4i", 0.3069, 0, 0.1785], ["Li", "4i", 0.3086, 0, 0.6335], ["Pa", "2c", 0, 0, 0.5], ["Se", "2d", 0, 0.5, 0.5], ["Se", "4i", 0.1512, 0, 0.3178], ["Se", "4i", 0.1697, 0, 0.8304]], "relaxed_in": "r²SCAN", "starting_structure": "a calculated one from the Alexandria database"}, "values": {"electron_mass_mₑ": 11, "electron_masses_by_direction_mₑ": {"along b": 4.3, "at 2° from [10−1]": 31, "at 23° from the normal to the ab plane": "over 50"}, "electron_density_of_states_mass_mₑ": 17, "effective_density_of_conduction_states_at_300_K_per_cm3": 1.7e+21, "conduction_bottom_at": "zone-boundary point k = (0.5, 0.5, 0)", "distance_to_the_next_conduction_band_eV": 0.0, "hole_mass_mₑ": 0.94, "hole_masses_by_direction_mₑ": {"along b": 0.66, "at 26° from the normal to the ab plane": 0.74, "along [10−1]": 3.0}, "hole_density_of_states_mass_mₑ": 4.1, "effective_density_of_valence_states_at_300_K_per_cm3": 2.1e+20, "valence_top_at": "near k = (0.26, 0.52, −0.13)", "distance_to_the_next_valence_band_eV": 0.01}, "ground_state": {"method": "r²SCAN", "program": "dft", "energy_above_hull_meV_per_atom": 41, "magnetic_order": "none"}, "notes_on_the_results": {"notes": ["Electrons, whose edge lies at the zone-boundary point k = (0.5, 0.5, 0): 4.35 mₑ along b, 30.9 at 2° from [10−1] and 54 at 23° from the normal to the ab plane, with a harmonic mean of 10.7. Their density-of-states mass, with all bands and valleys, is 16.7 mₑ. At the edge's own wavevector, the next band lies 0.01 eV higher. Among the states within 0.1 eV of the edge, that vertical distance falls to zero.", "The valence band comes within 0.02 eV of its top at a point near k = (0, 0.46, 0.5) too."], "on_the_method": {"known_error": "We have no test on bands as narrow as its electrons', whose masses depend strongly on the functional, and whose real carriers often hop as small polarons."}}, "run_times": {"this_property": ["r²SCAN single point with band energies, 5 runs (11 atoms, 36 k-points): from 9 s (bands at 72 k-points) to 25 s (bands at 278 k-points) on 16 vCPUs, summing to 83 s.", "r²SCAN single point with band energies (11 atoms, 36 k-points, bands at 1 k-point): 14 s on 4 vCPUs (Intel Xeon).", "BoltzTraP2, band interpolation and Boltzmann transport (11 atoms, 9 bands, 576 irreducible k-points): 8 s on 4 vCPUs (Intel Xeon).", "Together these used 24 vCPU-minutes."]}}